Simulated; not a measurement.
{"formula": "LaAgIn", "space_group": "Imm2", "property": "orbital make-up of the electronic states", "method": {"name": "r²SCAN, with Löwdin's projections of the states", "program": "our DFT code", "known_error": "In our tests on 61 crystals, our DFT code and VASP agreed within 0.05 eV on a centre and 1 point on a share nine times in ten, but another choice of orbitals often changes a share by 10 to 60% of itself, and typically moves a centre by 0.1 eV, or by 0.3 for an early metal's d and 0.7 for a metal's p."}, "notes": ["Our DFT code projects the states on free atoms' orbitals, made orthogonal by Löwdin's method, and our own script averages over energy, so counts and shares are approximate.", "A shell's centre is the mean energy of the middle 80% of its filled states, over all its element's atoms, and its marks are the means around their 10% and 90% points. Its count includes its share of the bonds, so a formally empty shell has one too.", "Energies are from the Fermi level, and states are counted down to −12 eV, or −17 for La 5d, In 5s and In 5p. A shell may have gaps between its marks, so its centre is a mean and needn't be a level. Weight in a distant band can pull a mark far out, and the centre too.", "Densities of states are of both spins, and are converged to about 5%, except beside narrow peaks and in dips. Those at the Fermi level are averaged over about 0.1 eV, so beside a steep edge they take in its tail.", "The rest of the states lies in shells that aren't named, such as most elements' outer s, or in no orbital, as between the atoms. Most metals' empty p shells aren't projected on, so their neighbours' counts and shares take in part of that weight.", "The d shell of La is wide enough to take in part of the neighbours' states, so its weight in the filled states and at the Fermi level can be too high.", "The f shell of La is empty in the free atom, so its count is mixed in from other states, and its weight in the filled states and at the Fermi level depends much on the projection.", "These states are calculated without spin–orbit coupling, which would split In 5p."], "structure": {"cell": {"a": 4.926, "b": 7.648, "c": 8.425}, "sites": [["La", "2a", 0, 0, 0], ["La", "2b", 0, 0.5, 0.0541], ["Ag", "4d", 0, 0.2198, 0.3621], ["In", "4d", 0, 0.2965, 0.6945]], "relaxed_in": "r²SCAN", "starting_structure": "a calculated one from the Alexandria database"}, "values": {"filled_shells": {"La 5d": {"electrons_per_atom": 2.1, "centre_eV": -2.08, "lower_mark_eV": -5.7, "upper_mark_eV": -0.4}, "La 4f": {"electrons_per_atom": 0.2, "centre_eV": -1.33, "lower_mark_eV": -4.7, "upper_mark_eV": -0.3}, "Ag 4d": {"electrons_per_atom": 9.7, "centre_eV": -5.07, "lower_mark_eV": -5.5, "upper_mark_eV": -4.5}, "In 5s": {"electrons_per_atom": 1.2, "centre_eV": -5.69, "lower_mark_eV": -7.1, "upper_mark_eV": -2.6}, "In 5p": {"electrons_per_atom": 2.4, "centre_eV": -1.81, "lower_mark_eV": -4.9, "upper_mark_eV": -0.5}}, "states_at_the_fermi_level_per_eV_per_atom": 0.48, "mean_states_per_eV_per_atom_in_ranges_from_the_fermi_level": {"−1.5 to 0 eV": 0.64, "−0.3 to 0 eV": 0.36, "0 to 0.3 eV": 0.65, "0 to 1.5 eV": 0.77}, "shares_at_the_fermi_level_percent": {"La 5d": 61, "In 5p": 16, "La 4f": 4, "Ag 4d": 3, "In 5s": 1, "the rest": 15}, "states_at_the_fermi_level_per_eV_per_atom_of_its_element": {"La 5d": 0.88, "La 4f": 0.064, "Ag 4d": 0.036, "In 5s": 0.013, "In 5p": 0.23}}, "ground_state": {"method": "r²SCAN", "program": "our DFT code", "energy_above_hull_meV_per_atom": 0, "magnetic_order": "none"}, "notes_on_the_results": {"notes": ["Within 1.5 eV of the Fermi level the density of states, per eV and atom and averaged over about 0.1 eV, is highest (1.92) at the upper end of that range. Within 1.5 eV of the Fermi level it is lowest (0.32) at −0.15 eV."]}, "run_times": {"this_property": ["Our DFT code, r²SCAN single point with density of states (6 atoms, 8×8×8 k-mesh, 16×16×16 k-mesh for the density of states): 57 s on 16 vCPUs (AMD EPYC)."]}}